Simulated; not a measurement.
{"formula": "Cs2U(PO4)2", "space_group": "P-3m1", "property": "lattice thermal conductivity", "of": {"temperature_K": 600}, "method": {"name": "the phonons' Boltzmann equation with three-phonon, four-phonon and isotope scattering but none by spins, and wave-like tunnelling between branches, on forces from r²SCAN+U", "program": "The DFT code, phono3py 4.13 and FourPhonon 1.3, with our own scripts for the force constants", "known_error": "In our tests near 300 K, some in PBEsol, crystals that were too anharmonic for this method or had imaginary modes came out at 0.3 to 4 times the measured value."}, "notes": ["The crystal is taken as perfectly ordered, and any mixing of its elements on one kind of site, as in a solid solution, would usually lower the conductivity, and greatly if their masses differ widely.", "An element's sites are numbered in the order in which the structure lists them.", "Wavevectors q are in the reciprocal axes of the conventional cell.", "The vibrations are calculated without spin–orbit coupling, which can shift them with such heavy atoms.", "The remaining notes are on the crystal's structure and ground state.", "The ground state's moments on uranium are the spins alone, without the orbital moments that spin–orbit coupling brings. The real moments on uranium, and their order, may be quite different, or they may vanish.", "In our tests on UO₂, CeO₂ and CeF₃, the gap in r²SCAN+U was about 1 to 3 eV too narrow (against the measured gaps in Chen and Kaltsoyannis, J. Phys. Chem. C 126, 11426, 2022; Lukens et al., Chemical Science, 2023; and Itoh et al., Journal of Luminescence, 2009).", "r²SCAN+U can choose the wrong magnetic order, or give one to a crystal that really has none."], "caution": "Some of these results are doubtful; see the notes after them.", "values": {"conductivity_W_per_m_K": null}, "structure": {"cell": {"a": 5.689, "c": 9.5}, "sites": [["Cs", "2d", "1/3", "2/3", 0.3362], ["U", "1a", 0, 0, 0], ["P", "2d", "1/3", "2/3", 0.8054], ["O", "2d", "1/3", "2/3", 0.6466], ["O", "6i", 0.186, 0.814, 0.8629]], "relaxed_in": "r²SCAN+U (U = 1 eV on uranium)", "starting_structure": "a guess, made by putting other elements into another crystal's structure, and relaxing or resizing it with learned potentials"}, "ground_state": {"method": "r²SCAN+U", "program": "dft", "energy_above_hull_meV_per_atom": 0, "magnetic_order": "ferromagnetic", "kind_of_order_is_decided_in_this_method": false}, "notes_on_the_results": {"notes": ["The conductivity isn't settled, since at 600 K the calculated widths of its phonons are on average 61.7% of their frequencies, counting none as over 100%, and we trust this perturbation theory only up to 8%. Without four-phonon scattering, whose calculated rates are unsure once they are so high, the mean width would be 19.1%. The fitted force constants give no imaginary phonon.", "The solution itself came to 0.99 W/(m K), as a mean over directions. That and the figures below may be far off, and count as no values. In our tests, crystals that were too anharmonic mostly came out at 0.4 to 0.9 times their measured conductivities, but CuI at 4 times. The force constants were fitted to the forces in 86 randomly displaced supercells, with Born charges found by perturbation theory with PBEsol+U, on the crystal as relaxed in that, with a U of 4 eV on uranium.", "By direction, the solution came to 0.98 W/(m K) in the plane of a and b, and 1.00 along c.", "The forces are those of the ferromagnetic state that was calculated, at 0 K. Its spins or orbitals then have less symmetry than the crystal, so the fit averages the force constants over their domains, and misses the harmonic forces by 0.6%. Heat that the spins carry is left out, and so is their scattering of phonons. That scattering would lower the lattice's part, above all where the spins are disordered. In our test at 300 K, MnF₂, MnO and MnTe, and NiO and Fe₂O₃ with a U, came out at 0.7 to 1.4 times their measured conductivities, but Cr₂O₃ at 3.4 times.", "The heat capacity is 1.80 MJ/(m³ K). In displacements as large as classical thermal motion's, the cubic forces are 21% of the harmonic ones. The strongest bonds set that figure, which says little of a loosely held atom. Over all the modes, most of which carry little heat, the phonons' widths are on average 61.7% of their frequencies, and would be 19.1% without four-phonon scattering. Four-phonon collisions make 60% of the scattering of those that carry the heat.", "Half of the heat is carried by phonons below 218 cm⁻¹, and nine tenths below 590, in a spectrum that reaches 1173 and whose widest gap runs from 592 to 900. Half is carried by free paths of over 0.16 nm, in modes that hold 5.2% of the heat capacity. Half is carried by phonons that are faster than 1.9 km/s, and half by those that live longer than 0.11 ps. These medians follow whichever modes still carry the heat, so more scattering can raise them.", "By frequency, in steps of 200 cm⁻¹ from zero, the shares of the heat are 41, 41, 9, 0, 2 and 7%. By branch, counted from the lowest at each wavevector, the first 6 carry 7, 3, 3, 7, 1 and 1%, and the other 33 together 78%.", "These are the 8 modes with the largest shares of the heat on this mesh of 847 wavevectors, each with its number of equivalent wavevectors, its frequency, speed and lifetime, and their joint share: branch 1 at q = (1/11, 0, 0), ×6, 9 cm⁻¹, 1.9 km/s, 2.1 ps, 4.9%; branch 4 at q = (1/11, 0, 0), ×6, 27 cm⁻¹, 4.1 km/s, 0.20 ps, 2.2%; branch 4 at q = (0, 1/11, 1/7), ×6, 29 cm⁻¹, 3.7 km/s, 0.19 ps, 1.4%; branch 4 at q = (0, 0, 1/7), ×2, 18 cm⁻¹, 3.5 km/s, 0.51 ps, 1.1%; branch 20 at q = (2/11, 1/11, 3/7), ×12, 231 cm⁻¹, 3.6 km/s, 0.09 ps, 0.9%; branch 1 at q = (1/11, 1/11, 0), ×6, 16 cm⁻¹, 1.8 km/s, 0.58 ps, 0.8%; branch 21 at q = (1/11, 1/11, 3/7), ×12, 252 cm⁻¹, 3.1 km/s, 0.12 ps, 0.8%; branch 21 at q = (2/11, 1/11, 2/7), ×12, 240 cm⁻¹, 2.4 km/s, 0.20 ps, 0.8%. The modes nearest Γ also stand for the longer waves that the mesh misses, so their shares, and those of the lowest frequencies, depend on the mesh. The four-phonon rates are sampled at random, so the lifetime and share of a mode that is scattered mostly that way can be far off.", "It would be 26% higher without four-phonon scattering, the same with one isotope of each element, and the same by relaxation times, which treat every collision as resisting the flow. Tunnelling between modes gives 97% of it, or 0.95 W/(m K), which is left out of the shares of the heat above. In grains of 100 nm, whose walls scatter every phonon, it is 0.99 W/(m K), or 100% as much. That includes 0.95 W/(m K) of tunnelling, which was calculated again with the walls' scattering added to the modes' widths. Of the heat in those grains, tunnelling aside, half is carried below 219 cm⁻¹ and nine tenths below 590, and the lowest three branches carry 12%. With tunnelling, the conductivity within such a grain is 0.98 W/(m K) along a, 0.98 along b and 1.00 along c. Tunnelling isn't calculated again for the mean values without four-phonon scattering and with one isotope of each element, but is held at 0.95 W/(m K).", "By the fitted force constants, the lowest optical mode at Γ is 12 cm⁻¹, moving the atoms mostly perpendicular to c, with 100% of its kinetic energy on O (100% on O2); and the lowest mode of the waves that double the cell, at A, is 12 cm⁻¹, moving the atoms mostly perpendicular to c, with 100% of its kinetic energy on O (100% on O2). Under 40 cm⁻¹ the fit can be off by tens of cm⁻¹, and can hide a weak instability. A mode can be low because its atoms are heavy, so these shares needn't show which atom is held most loosely.", "At 600 K its phonons are strongly damped. Heat then also shifts their frequencies, which is left out, and can change the value by a third or more. The widths and the four-phonon share may be too high, and the conductivity too low, since the crystal has stiff bonds, with phonons up to 1173 cm⁻¹, and where such bonds swing, as in a molecular ion, this method can overstate four-phonon scattering.", "Its harmonic spectrum, by frozen waves, leaves it unsettled whether any mode is imaginary. The lowest came out at 15i cm⁻¹ at q = (0, 0, 1/3).", "The remaining notes are on the crystal's structure and ground state.", "The magnetic order is undecided, since the lowest states are too close to rank with confidence.", "An order of the f orbitals strains the crystal by up to 0.6% and shifts atoms by up to 0.02 Å, which is averaged out in the structure that is given."]}, "run_times": {"this_property": ["Drawing of randomly displaced supercells: 2 s on 4 vCPUs (Intel Xeon).", "r²SCAN+U single point, 91 runs (spin-polarised): from 1.8 min (52 atoms, 6 k-points) to 52 min (65 atoms, 12 k-points) on 16 vCPUs (Intel Xeon), summing to 12 h.", "r²SCAN+U single point (65 atoms, 2×2×2 k-mesh, spin-polarised): 12 min on 32 vCPUs (Intel Xeon).", "r²SCAN+U single point, with its SCF unconverged, 2 runs (spin-polarised): 8.8 min (52 atoms, 6 k-points) and 16 min (65 atoms, 12 k-points) on 16 vCPUs (Intel Xeon).", "PBEsol+U single point, 4 runs (13 atoms, spin-polarised): from 8 s (24 k-points, light settings) to 74 s (32 k-points) on 4 vCPUs (Intel Xeon), summing to 2.0 min.", "PBEsol+U search for the lowest filling of the orbitals, 2 runs (13 atoms, 16 k-points, spin-polarised, light settings): 12 to 60 s each on 4 vCPUs (Intel Xeon).", "PBEsol+U relaxation, 2 runs (13 atoms, spin-polarised): 44 s (160 k-points, 2 steps) and 2.4 min (32 k-points, 18 steps) on 16 vCPUs (Intel Xeon).", "PBEsol+U single point with band energies, 3 runs (13 atoms, 160 k-points, spin-polarised): from 21 s (bands at 39 k-points) to 34 s (bands at 105 k-points) on 16 vCPUs (Intel Xeon), summing to 87 s.", "PBEsol+U DFPT permittivity and Born charges with their ground state (13 atoms, 32 k-points, 32-point k-mesh for the field's response in a reduced basis, 192-point k-mesh for the sum of the electric susceptibility, spin-polarised): 2.2 min on 16 vCPUs (Intel Xeon).", "phono3py and FourPhonon, phonon Boltzmann transport with three-phonon scattering and randomly sampled four-phonon processes, after a fit of force constants to given forces (13 atoms, 847 three-phonon q-points): 5.2 min on 16 vCPUs (AMD EPYC).", "Together these used 201 vCPU-hours."]}}